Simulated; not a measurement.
{"subject": "Diffusion of one Ni adatom at a B step (with a triangular microfacet) of Zr(0001)", "series": ["Adatoms at a B step (with a triangular microfacet) of Zr(0001), in which the adatom changes", "Ni adatoms at a B step (with a triangular microfacet) of metals' close-packed faces, in which the substrate's metal changes"], "substrate": "The cell has Zr₁₀₈ and one adatom, in 9.55 × 22.64 Å at 90°, and is 26.2 Å high. It was cut from the hcp crystal (a = 3.185 Å in PBEsol, and r²SCAN+rVV10's c/a of 1.589), with close-packed rows along x, and its lowest 54 atoms are held. The slab is the vicinal (1 0 -1 8) face, whose straight steps have no kinks and lie only four or five rows apart. The clean slab was relaxed in each semilocal method, also from one random shake, which found nothing lower by over 0.02 eV. No other reconstruction was tried, whatever the real face does.", "method": {"PBEsol": "Plane-wave PAW in the DFT code, with a cutoff of 420 eV (the middle of a smooth one), 3 × 2 k-points shifted off Γ, Gaussian smearing of 0.15 eV extrapolated to zero, and a dipole correction. Sites and saddles were run without spin, unless a test of each found a lower magnetic state. Each site and saddle is converged to 0.03 eV/Å on DFT's own forces, and each saddle's DFT curvature along its path is negative or nearly zero, unless a doubt says otherwise. Forces had an SCF tolerance of 1e-6 eV an atom, which is looser than the default. Each energy had the default, and the program's search for lower electronic states. In a magnetic slab that search keeps the order of the slab's moments.", "r²SCAN+rVV10": "Converged in the same way at its own lattice constant (+1.5%), with a cutoff of 510 eV. Its points began at PBEsol's, and it had no search of its own for other sites or paths.", "RPBE": "Converged in the same way at its own lattice constant (+2.4%), with a cutoff of 420 eV. Its points began at PBEsol's, and it had no search of its own for other sites or paths.", "search": "The learned potential PET-OMat-S v1.0.0 and then PET-OMAD-S v1.0.0, corrected to this case's 65 PBEsol points, proposed the structures. From 22 unlike places it found 8 sites and traced 9 paths between sites, and 6 exchanges with one surface atom, of which DFT followed the lowest if it came within about 0.6 eV of the hops. Every energy here is DFT's, but which sites a saddle joins, and the stability of each point in other directions, rest on that corrected potential.", "left_out": "The energies have no zero-point or thermal part, and no spin–orbit coupling. The cell is neutral, and the surface has no defects but those named."}, "known_errors": ["Against 5 measured barriers along steps, r²SCAN+rVV10's median error is 35% (0.27 eV), and against 10 measured Ehrlich–Schwoebel barriers it is 0.15 eV (120% of their mean size), with 0.68 eV the worst. PBEsol's are 39% and 136%, and RPBE's 30% and 98%. Always guessing the median measured value would err by 18% and 0.05 eV (44%), so both miss our marks. It was noticed afterwards that one measured descent probably counts from a trap at the step's brink. Counted so, r²SCAN+rVV10's median error falls to 0.10 eV (85%), which still misses. Real steps have kinks, at which descent can be easier. On flat faces, mostly of metals, r²SCAN+rVV10's barriers have a median error of 26% against 87 measurements, which misses our mark of 20%.", "Against 26 measured adsorption energies of metal atoms, nearly all on metals, r²SCAN+rVV10's median error is 26% (0.53 eV; always guessing the measured median gives 15%), and it binds too strongly in 21. That misses our mark of 10%.", "A harder search from other starts, begun on another potential, was made for 7 random cases of this sort (1 slower one had not ended, and may do worse). It changed none of 27 barriers by over 0.03 eV, and 1 more had a value in only one of the searches. Rearranged structures are only met by chance, and it met one over 0.1 eV below the usual search's lowest in none of those cases.", "In 4 random cases at steps, one more layer with a finer k-mesh and more vacuum changed barriers by a mean of 0.02 eV (4% of their mean size) and at most 0.05 eV, and adsorption energies by a mean of 0.01 eV (1% or less of their mean size) and at most 0.01 eV. It changed one case's Ehrlich–Schwoebel barriers by more, from +0.09 to -0.06 eV by a hop, and from -0.07 to -0.16 by exchange. Wider terraces weren't tried. "], "meanings": "An adsorption energy is from the clean slab and the free atom, and is negative where the atom binds. The terrace's hop runs along the step, between the first and second rows behind the edge's own. A barrier for descending counts from the lowest site at the brink, or from the terrace's if the brink has none. An Ehrlich–Schwoebel barrier is the descent's saddle less that of the terrace's hop. In an exchange the adatom takes the place of an atom of the edge, and pushes it out to the step's foot. Exchange on the terrace and along the foot isn't covered, though on some (100) faces it is the terrace's easier move.", "doubts": ["Some of these results are doubtful; see the notes after them."], "energies_eV": {"barrier for hopping on the terrace": {"PBEsol": 0.191, "r²SCAN+rVV10": 0.166, "RPBE": 0.173}, "barrier for hopping along the step's foot": {"PBEsol": 0.078, "r²SCAN+rVV10": 0.121, "RPBE": 0.078}, "barrier for descending by a hop": {"PBEsol": 1.35, "r²SCAN+rVV10": 1.346, "RPBE": 1.213}, "Ehrlich–Schwoebel barrier, by a hop": {"PBEsol": 1.163, "r²SCAN+rVV10": 1.087, "RPBE": 1.03}, "barrier for descending by exchange": {"PBEsol": 0.241, "r²SCAN+rVV10": 0.306, "RPBE": 0.376}, "Ehrlich–Schwoebel barrier, by exchange": {"PBEsol": 0.054, "r²SCAN+rVV10": 0.046, "RPBE": 0.192}, "energy at the step's foot, from the terrace": {"PBEsol": -0.446, "r²SCAN+rVV10": -0.578, "RPBE": -0.33}, "adsorption energy at the step's foot": {"PBEsol": -5.879, "r²SCAN+rVV10": -5.179, "RPBE": -4.739}, "adsorption energy in the rearranged structure": {"PBEsol": -6.076}}, "agreement_between_methods": ["The barrier for hopping along the step's foot spans 0.043 eV among these 3 methods, or 47% of their mean size.", "The adsorption energy at the step's foot spans 1.140 eV among these 3 methods, or 22% of their mean size.", "Of descent by a hop and descent by exchange, descent by exchange is lower in PBEsol, r²SCAN+rVV10 and RPBE.", "They agree on the sign of each energy that more than one of them gives."], "rates_per_second": {"about": "At 25, 100, 250 and 400 °C, for crossing one copy of that saddle from the site that its barrier counts from, by transition-state theory with no tunnelling or recrossing. Every method takes PBEsol's prefactors, which treat the adatom alone, on a held slab, as a quantum harmonic oscillator. The prefactors haven't been checked against measurements, and an error of 0.1 eV in a barrier changes a rate 49-fold at 25 °C and 5.6-fold at 400 °C.", "hopping on the terrace": {"prefactor": "3.6e12, 3.6e12, 3.5e12, 3.5e12 (from vibrations of 3.0, 3.2 and 6.2 THz at the site, and 2.9 and 5.9 THz across the saddle)", "note": "The barrier is under 3 kT from 400 °C in r²SCAN+rVV10 and RPBE. The motion is then no longer by separate hops, and the rate is only a scale.", "PBEsol": "2.1e9, 9.4e9, 5.1e10, 1.3e11", "r²SCAN+rVV10": "5.6e9, 2.0e10, 8.9e10, 2.0e11", "RPBE": "4.3e9, 1.6e10, 7.6e10, 1.8e11", "fastest_over_slowest": "2.6, 2.2, 1.7, 1.5"}, "hopping along the step's foot": {"prefactor": "2.0e12, 2.0e12, 2.0e12, 2.0e12 (from vibrations of 2.6, 3.7 and 5.2 THz at the site, and 5.0 and 5.2 THz across the saddle)", "note": "The barrier is under 3 kT from 100 °C in PBEsol and RPBE, and from 250 °C in r²SCAN+rVV10. The motion is then no longer by separate hops, and the rate is only a scale.", "PBEsol": "9.4e10, 1.7e11, 3.5e11, 5.1e11", "r²SCAN+rVV10": "1.8e10, 4.6e10, 1.3e11, 2.4e11", "RPBE": "9.4e10, 1.7e11, 3.5e11, 5.1e11", "fastest_over_slowest": "5.3, 3.8, 2.6, 2.1"}, "descending by a hop": {"prefactor": "3.3e12, 3.2e12, 3.2e12, 3.2e12 (from vibrations of 2.9, 3.6 and 6.2 THz at the site, and 3.6 and 5.6 THz across the saddle)", "PBEsol": "4.9e-11, 1.9e-6, 3.2e-1, 2.5e2", "r²SCAN+rVV10": "5.8e-11, 2.1e-6, 3.5e-1, 2.7e2", "RPBE": "1.0e-8, 1.3e-4, 6.6e0, 2.7e3", "fastest_over_slowest": "2.1e2, 71, 21, 11"}, "descending by exchange": {"prefactor": "3.6e12, 3.6e12, 3.5e12, 3.5e12 (assumed to be that for hopping on the terrace, so these rates may be tenfold off or more)", "PBEsol": "3.0e8, 2.0e9, 1.7e10, 5.5e10", "r²SCAN+rVV10": "2.4e7, 2.6e8, 4.0e9, 1.8e10", "RPBE": "1.6e6, 3.0e7, 8.4e8, 5.4e9", "fastest_over_slowest": "1.9e2, 67, 20, 10"}}, "sites_and_saddles_in_PBEsol": {"terrace site": {"nearest_neighbours_A": "1 Zr at 2.49, 2 Zr at 2.51", "distance_beyond_the_edge's_row_A": -3.67, "height_over_the_edge's_row_A": 1.81, "most_displaced_atom_of_the_slab": "Zr, by 0.05 Å", "adatom's_Hirshfeld_moment_muB": 0.0, "change_in_the_work_function_eV": 0.0, "atoms_around_the_adatom_A": "Ni 0.00 0.00 0.00; Zr -0.01 -1.42 -2.05; Zr 1.57 1.31 -1.45; Zr -1.58 1.31 -1.45; Zr 3.16 -1.45 -2.00; Zr -3.17 -1.46 -2.00; Zr 0.00 3.96 -0.95"}, "saddle on the terrace": {"energy_over_the_terrace_site_eV": 0.191, "nearest_neighbours_A": "1 Zr at 2.48, 1 Zr at 2.52, 1 Zr at 2.53", "distance_beyond_the_edge's_row_A": -4.43, "height_over_the_edge's_row_A": 1.83, "most_displaced_atom_of_the_slab": "Zr, by 0.10 Å", "adatom's_Hirshfeld_moment_muB": 0.0, "change_in_the_work_function_eV": 0.0, "adatom's_rough_share_of_the_motion_along_the_path": 0.7, "atoms_around_the_adatom_A": "Ni 0.00 0.00 0.00; Zr -0.02 2.11 -1.31; Zr 1.54 -0.67 -1.88; Zr -1.57 -0.67 -1.87; Zr 3.16 2.06 -1.21; Zr -3.20 2.06 -1.21; Zr -0.02 0.64 -4.15"}, "site at the brink": {"energy_over_the_terrace_site_eV": 0.004, "nearest_neighbours_A": "1 Zr at 2.46, 2 Zr at 2.50", "distance_beyond_the_edge's_row_A": -0.94, "height_over_the_edge's_row_A": 1.71, "most_displaced_atom_of_the_slab": "Zr, by 0.10 Å", "adatom's_Hirshfeld_moment_muB": 0.0, "change_in_the_work_function_eV": 0.04, "atoms_around_the_adatom_A": "Ni 0.00 0.00 0.00; Zr 0.00 -1.39 -2.03; Zr -1.56 1.32 -1.44; Zr 1.56 1.32 -1.45; Zr 3.17 -1.33 -1.89; Zr -3.17 -1.33 -1.89"}, "saddle of the descent by a hop": {"energy_over_the_terrace_site_eV": 1.354, "nearest_neighbours_A": "2 Zr at 2.40", "distance_beyond_the_edge's_row_A": 1.15, "height_over_the_edge's_row_A": 1.36, "most_displaced_atom_of_the_slab": "Zr, by 0.13 Å", "adatom's_Hirshfeld_moment_muB": 0.0, "change_in_the_work_function_eV": 0.11, "adatom's_rough_share_of_the_motion_along_the_path": 0.9, "atoms_around_the_adatom_A": "Ni 0.00 0.00 0.00; Zr -1.60 -0.71 -1.64; Zr 1.60 -0.72 -1.64; Zr 0.00 0.46 -3.86; Zr 0.00 -3.49 -2.02; Zr -1.59 3.01 -2.96; Zr 1.59 3.00 -2.97"}, "saddle of the descent by exchange": {"energy_over_the_terrace_site_eV": 0.245, "nearest_neighbours_A": "1 Zr at 2.42, 1 Zr at 2.48, 2 Zr at 2.63", "distance_beyond_the_edge's_row_A": -1.23, "height_over_the_edge's_row_A": 1.12, "most_displaced_atom_of_the_slab": "Zr, by 0.76 Å", "adatom's_Hirshfeld_moment_muB": 0.0, "change_in_the_work_function_eV": 0.09, "adatom's_rough_share_of_the_motion_along_the_path": 0.26, "atoms_around_the_adatom_A": "Ni 0.00 0.00 0.00; Zr -0.75 2.17 -0.79; Zr 1.32 -1.60 -1.36; Zr -2.04 -1.15 -1.19; Zr 2.14 1.22 -0.90; Zr -0.32 0.14 -3.24; Zr -3.72 1.51 -0.83"}, "site at the step's foot": {"energy_over_the_terrace_site_eV": -0.446, "nearest_neighbours_A": "1 Zr at 2.41, 1 Zr at 2.60, 1 Zr at 2.68, 1 Zr at 2.74, 1 Zr at 2.79", "distance_beyond_the_edge's_row_A": 2.06, "height_over_the_edge's_row_A": -0.53, "most_displaced_atom_of_the_slab": "Zr, by 0.15 Å", "adatom's_Hirshfeld_moment_muB": 0.0, "change_in_the_work_function_eV": 0.07, "atoms_around_the_adatom_A": "Ni 0.00 0.00 0.00; Zr 0.26 -0.88 -2.23; Zr -1.31 -2.24 0.13; Zr -1.34 1.85 -1.41; Zr 1.77 -2.10 0.08; Zr 1.77 1.71 -1.31; Zr -2.92 -0.89 -1.99; Zr 3.49 -0.88 -2.10"}, "saddle along the step's foot": {"energy_over_the_terrace_site_eV": -0.368, "nearest_neighbours_A": "1 Zr at 2.47, 1 Zr at 2.49, 2 Zr at 2.60", "distance_beyond_the_edge's_row_A": 2.06, "height_over_the_edge's_row_A": -0.64, "most_displaced_atom_of_the_slab": "Zr, by 0.33 Å", "adatom's_Hirshfeld_moment_muB": 0.0, "change_in_the_work_function_eV": 0.04, "adatom's_rough_share_of_the_motion_along_the_path": 0.71, "atoms_around_the_adatom_A": "Ni 0.00 0.00 0.00; Zr 0.00 -2.46 0.28; Zr 0.00 1.98 -1.50; Zr 1.56 -0.85 -1.89; Zr -1.57 -0.85 -1.89; Zr 3.15 1.73 -1.20; Zr -3.16 1.73 -1.20; Zr 3.18 -2.19 0.19; Zr -3.19 -2.19 0.19"}, "rearranged structure": {"energy_over_the_terrace_site_eV": -0.643, "nearest_neighbours_A": "1 Zr at 2.53, 1 Zr at 2.54, 1 Zr at 2.55, 1 Zr at 2.68, 1 Zr at 2.73, 1 Zr at 2.89", "distance_beyond_the_edge's_row_A": -0.49, "height_over_the_edge's_row_A": -0.33, "most_displaced_atom_of_the_slab": "Zr, by 1.99 Å, with its neighbours 1 Ni at 2.54, 1 Zr at 2.85, 1 Zr at 2.93, 1 Zr at 3.06, 1 Zr at 3.16 Å", "adatom's_Hirshfeld_moment_muB": 0.0, "change_in_the_work_function_eV": -0.1, "atoms_around_the_adatom_A": "Ni 0.00 0.00 0.00; Zr -0.59 -1.03 -2.23; Zr -0.63 2.37 0.66; Zr 2.46 0.35 0.54; Zr 1.17 -2.41 -0.01; Zr 1.17 1.76 -1.73; Zr -2.87 0.17 0.28; Zr -2.08 -2.54 -0.08; Zr -2.04 1.80 -1.85; Zr 2.58 -0.98 -2.22"}}, "clean_surface": {"work_function_eV": {"PBEsol": 3.9, "r²SCAN+rVV10": 3.82, "RPBE": 3.65}, "largest_Hirshfeld_moment_of_an_atom_muB": {"PBEsol": 0.0, "r²SCAN+rVV10": 0.97, "RPBE": 0.48}}, "free_atom": {"moment_muB": {"PBEsol": 2.0, "r²SCAN+rVV10": 2.0, "RPBE": 2.0}}, "notes_on_the_results": {"doubts": ["The search met a structure in which the atom has gone beneath the surface, or displaced or reacted with its atoms, and which is 0.20 eV lower in PBEsol. So any barriers are those of a metastable adatom. In PBEsol that structure is the exchange's end.", "For the terrace site, saddle on the terrace, site at the brink, saddle of the descent by a hop, saddle of the descent by exchange, site at the step's foot, saddle along the step's foot and clean slab, the program warned in RPBE that it couldn't confirm the electronic state as the lowest.", "The clean slab is magnetic in r²SCAN+rVV10 (up to 0.97 μB on an atom) and RPBE (up to 0.48 μB on an atom), but not in PBEsol. That magnetism may be an error of the functional, which its values then carry."]}, "run_times": ["r²SCAN+rVV10 relaxation of a bulk metal in the DFT code (2 atoms): 15 s on 8 vCPUs (AMD EPYC).", "r²SCAN+rVV10 relaxation of a clean slab (108 atoms): 308 s on one H100.", "PBEsol relaxation of a bulk metal in the DFT code (2 atoms): 10 s on 8 vCPUs (AMD EPYC).", "PBEsol relaxation of a clean slab, 2 runs (108 atoms): 24 to 37 s each on one H100.", "search for sites and paths on the learned potential PET-OMat-S v1.0.0 (109 atoms): 2,977 s on 8 vCPUs (AMD EPYC).", "PBEsol single points that steer the search in the DFT code, 16 runs (109 atoms): 18 to 34 s each on one H100.", "search for sites and paths on the learned potential PET-OMAD-S v1.0.0, corrected to the DFT points so far (109 atoms): 1,149 s on 16 vCPUs (AMD EPYC).", "search for sites and paths on the learned potential PET-OMAD-S v1.0.0, corrected to the DFT points so far, 3 runs (109 atoms): 340 to 950 s each on 8 vCPUs (AMD EPYC).", "PBEsol points that settle a minimum, and its search for lower states, in the DFT code, 4 runs (109 atoms): 43 to 71 s each on one H100.", "PBEsol points that settle a saddle, and its search for lower states, in the DFT code, 5 runs (109 atoms): 49 to 69 s each on one H100.", "PBEsol single point of a clean slab, with the search for lower states, in the DFT code (108 atoms): 32 s on one H100.", "PBEsol states of a free atom in the DFT code (1 atoms): 58 s on 8 vCPUs (AMD EPYC).", "PBEsol single points for the adatom's vibrations in the DFT code, 6 runs (109 atoms): 27 to 38 s each on one H100.", "r²SCAN+rVV10 single point of a clean slab, with the search for lower states, in the DFT code (108 atoms): 79 s on one H100.", "r²SCAN+rVV10 states of a free atom in the DFT code (1 atoms): 150 s on 8 vCPUs (AMD EPYC).", "r²SCAN+rVV10 points that settle a minimum, and its search for lower states, in the DFT code, 3 runs (109 atoms): 135 to 141 s each on one H100.", "r²SCAN+rVV10 points that settle a saddle, and its search for lower states, in the DFT code, 5 runs (109 atoms): 111 to 217 s each on one H100.", "RPBE relaxation of a bulk metal in the DFT code (2 atoms): 9 s on 8 vCPUs (AMD EPYC).", "RPBE relaxation of a clean slab, 2 runs (108 atoms): 90 to 130 s each on one H100.", "RPBE single point of a clean slab, with the search for lower states, in the DFT code (108 atoms): 110 s on one H100.", "RPBE states of a free atom in the DFT code (1 atoms): 18 s on 8 vCPUs (AMD EPYC).", "RPBE points that settle a minimum, and its search for lower states, in the DFT code, 3 runs (109 atoms): 123 to 147 s each on one H100.", "RPBE points that settle a saddle, and its search for lower states, in the DFT code, 5 runs (109 atoms): 108 to 222 s each on one H100."]}